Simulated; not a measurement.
{"formula": "NH4PdCl3", "space_group": "P-4m2", "property": "relaxed structure and formation energy", "method": {"name": "r²SCAN", "program": "dft", "known_error": "On oxides and halides in our tests, it missed measured formation enthalpies by 0.07 eV per atom and volumes by 1% on average. Its competing phases and elements may have used any of our builds. Put on one zero, their energies agreed within 0.13 meV per atom in nine of ten, but about one magnetic run in fifty ended in another state."}, "notes": ["A learned potential took the relaxation's first steps, and DFT finished it. No distortion of lower symmetry was looked for, except any that an order of spins or orbitals brings, so the crystal may be unstable against one.", "The hull is built from a list of measured and predicted phases of these elements, in the same method. Most of those were relaxed by a learned potential and then loosely by DFT, which in a few left the potential's cell as it was.", "In our tests the cohesive energies of 22 transition metals missed by 0.4 eV per atom on average, and a compound carries its elements' errors in proportion.", "The formation energy leaves out zero-point energy, which matters with so much hydrogen, and in our tests those of compounds rich in N–H bonds lay 0.06 to 0.19 eV per atom below their measured enthalpies.", "A label such as Cl1 counts that element's sites, in the structure's order.", "Our list of phases has no other structure of this formula, so none was compared.", "Its gap is called direct or indirect in the zone of the magnetic cell, which is twice as large as the crystal's primitive cell and folds its bands.", "r²SCAN can choose the wrong magnetic order, or give one to a crystal that really has none."], "caution": "Some of these results are doubtful; see the notes after them.", "values": {"formation_energy_eV_per_atom": -0.671, "energy_above_hull_meV_per_atom": 12, "cohesive_energy_eV_per_atom": 3.13, "band_gap_eV": 0.23, "gap_is_direct": false, "least_direct_gap_eV": 0.85, "density_g_per_cm3": 3.15, "volume_Å3_per_atom": 13.51, "magnetic_order": "antiferromagnetic", "kind_of_order_is_decided_in_this_method": true, "net_moment_μB_per_formula_unit": 0.0, "dimensions_of_bonding": 3, "is_polar": false, "nearest_neighbours_Å": {"N–H": 1.03, "H–Cl": 2.44, "Pd–Cl": 2.46}, "neighbours": {"N": "4 H at 1.03 Å", "H": "1 N at 1.03 Å, facing 1 Cl at 2.44 Å (N–H···Cl 168°)", "Pd": "6 Cl (2 at 2.46 and 4 at 2.49 Å) [PdCl₆ octahedron]", "Cl1": "2 Pd at 2.46 Å (180° apart)", "Cl2": "2 H at 2.44 Å (bonded to other atoms) and 2 Pd at 2.49 Å (Pd–Cl–Pd 177°)"}, "lowest_mixture_of_other_formulas": [{"formula": "(NH4)2PdCl4", "space_group": "P422", "share_of_atoms": 0.833, "formation_energy_eV_per_atom": -0.685, "structure_is_from": "our own calculations"}, {"formula": "PdCl2", "space_group": "R-3", "share_of_atoms": 0.167, "formation_energy_eV_per_atom": -0.67, "structure_is_from": "the Materials Project"}], "energy_above_that_mixture_meV_per_atom": 12}, "structure": {"cell": {"a": 4.969, "c": 4.924}, "sites": [["N", "1a", 0, 0, 0], ["H", "4j", 0.1682, 0, 0.1209], ["Pd", "1c", 0.5, 0.5, 0.5], ["Cl", "1b", 0.5, 0.5, 0], ["Cl", "2g", 0, 0.5, 0.5135]], "relaxed_in": "r²SCAN", "before_relaxation": {"source": "a calculated one from the Alexandria database", "space_group": "P-4m2", "cell": {"a": 5.014, "c": 4.945}, "sites": [["N", "1a", 0, 0, 0], ["H", "4j", 0.1682, 0, 0.1216], ["Pd", "1c", 0.5, 0.5, 0.5], ["Cl", "1b", 0.5, 0.5, 0], ["Cl", "2g", 0, 0.5, 0.526]]}}, "notes_on_the_results": {"notes": ["Through its 6 Cl, Pd shares corners with 6 Pd (Pd–Cl–Pd 177 to 180°). That count leaves out N.", "The formation energy is relative to N₂ molecules, H₂ molecules, fcc Pd (ferromagnetic in r²SCAN, unlike the real metal; the moments lower that metal by about 10 meV per Pd atom) and Cl₂ molecules.", "Without a U, the gap in r²SCAN of a compound with moments on an open d shell can be several times too narrow."]}, "run_times": {"relaxation_and_ground_state": ["The learned potential PET-MAD, first guess at the structure, which DFT may not use (9 atoms): 14 s on 4 vCPUs (AMD EPYC).", "r²SCAN single point, 13 runs: from 6 s (9 atoms, 180 k-points, light settings) to 32 s (18 atoms, 90 k-points, spin-polarised, light settings) on 4 vCPUs (Intel Xeon), summing to 3.0 min.", "r²SCAN relaxation, 2 runs (9 atoms, 320 k-points): 21 s (5 steps) and 22 s (6 steps) on 4 vCPUs (Intel Xeon).", "r²SCAN relaxation, 3 runs: from 10 s (9 atoms, 686 k-points, 4 steps) to 15 s (18 atoms, 192 k-points, spin-polarised, 5 steps) on 16 vCPUs (Intel Xeon), summing to 36 s.", "r²SCAN relaxation (18 atoms, 192 k-points, spin-polarised, 4 steps): 59 s on 16 vCPUs (AMD EPYC).", "r²SCAN single point (18 atoms, 192 k-points, spin-polarised): 17 s on 16 vCPUs (AMD EPYC).", "r²SCAN single point with band energies, 2 runs (18 atoms, 192 k-points, spin-polarised): 14 s (bands at 59 k-points) and 29 s (bands at 13 k-points) on 16 vCPUs (Intel Xeon).", "Together these used 57 vCPU-minutes."]}}